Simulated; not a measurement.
{"formula": "Y2ScSi2", "space_group": "P4/mbm", "property": "orbital make-up of the electronic states", "method": {"name": "r²SCAN, with Löwdin's projections of the states", "program": "our DFT code", "known_error": "In our tests on 61 crystals, our DFT code and VASP agreed within 0.05 eV on a centre and 1 point on a share nine times in ten, but another choice of orbitals often changes a share by 10 to 60% of itself, and typically moves a centre by 0.1 eV, or by 0.3 for an early metal's d and 0.7 for a metal's p."}, "notes": ["Our DFT code projects the states on free atoms' orbitals, made orthogonal by Löwdin's method, and our own script averages over energy, so counts and shares are approximate.", "A shell's centre is the mean energy of the middle 80% of its filled states, over all its element's atoms, and its marks are the means around their 10% and 90% points. Its count includes its share of the bonds, so a formally empty shell has one too.", "Energies are from the Fermi level, and states are counted down to −17 eV. A shell may have gaps between its marks, so its centre is a mean and needn't be a level. Weight in a distant band can pull a mark far out, and the centre too.", "Densities of states are of both spins, and are converged to about 5%, except beside narrow peaks and in dips. Those at the Fermi level are averaged over about 0.1 eV, so beside a steep edge they take in its tail.", "The rest of the states lies in shells that aren't named, such as most elements' outer s, or in no orbital, as between the atoms. Most metals' empty p shells aren't projected on, so their neighbours' counts and shares take in part of that weight.", "The d shells of Y and Sc are wide enough to take in part of the neighbours' states, so their weight in the filled states and at the Fermi level can be too high."], "caution": "The crystal's structure or ground state is in some doubt; see the notes after the results.", "structure": {"cell": {"a": 7.253, "c": 4.243}, "sites": [["Y", "4g", 0.176, 0.676, 0], ["Sc", "2b", 0, 0, 0.5], ["Si", "4h", 0.3797, 0.8797, 0.5]], "relaxed_in": "r²SCAN", "starting_structure": "a calculated one from the Open Quantum Materials Database"}, "values": {"filled_shells": {"Y 4d": {"electrons_per_atom": 2.2, "centre_eV": -2.03, "lower_mark_eV": -6.3, "upper_mark_eV": -0.4}, "Sc 3d": {"electrons_per_atom": 1.6, "centre_eV": -1.43, "lower_mark_eV": -4.4, "upper_mark_eV": -0.2}, "Si 3p": {"electrons_per_atom": 3.2, "centre_eV": -2.55, "lower_mark_eV": -4.9, "upper_mark_eV": -1.1}}, "states_at_the_fermi_level_per_eV_per_atom": 0.54, "mean_states_per_eV_per_atom_in_ranges_from_the_fermi_level": {"−1.5 to 0 eV": 0.6, "−0.3 to 0 eV": 0.48, "0 to 0.3 eV": 0.82, "0 to 1.5 eV": 0.71}, "shares_at_the_fermi_level_percent": {"Y 4d": 43, "Sc 3d": 35, "Si 3p": 12, "the rest": 10}, "states_at_the_fermi_level_per_eV_per_atom_of_its_element": {"Y 4d": 0.58, "Sc 3d": 0.93, "Si 3p": 0.16}}, "ground_state": {"method": "r²SCAN", "program": "our DFT code", "energy_above_hull_meV_per_atom": 0, "magnetic_order": "ferromagnetic", "kind_of_order_is_decided_in_this_method": false}, "notes_on_the_results": {"notes": ["Within 1.5 eV of the Fermi level the density of states, per eV and atom and averaged over about 0.1 eV, is highest (1.10) at +0.35 eV. It stays above half of that from +0.03 to +0.93 eV. Within 1.5 eV of the Fermi level it is lowest (0.38) at −0.50 eV.", "The remaining notes are on the crystal's structure and ground state.", "The magnetic order is undecided, since a rougher run with opposed spins, which are slight within the atomic spheres, ended near or below parallel spins and wasn't followed up. DFT often gives a metal weak moments that the real one lacks, so this one's may not be real."]}, "run_times": {"this_property": ["Our DFT code, r²SCAN single point with density of states (10 atoms, 225 k-points, 1,296-point k-mesh for the density of states, spin-polarised): 38 s on 16 vCPUs (AMD EPYC)."]}}